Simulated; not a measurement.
{"formula": "CaCuP", "space_group": "P6_3/mmc", "property": "point defect", "of": {"defect": "interstitial Ca"}, "method": {"name": "HSE06 supercell at one k-point, with the atoms held where r²SCAN left them after a search in PBEsol, and corrected for its size", "program": "VASP 6.6.1, with our DFT code for the band gap and the permittivities, and pydefect 0.10.1 for the correction", "known_error": "This sort of defect wasn't checked systematically, but donors' levels deeper than 0.1 eV were 0.3 eV from measured ones on average, and anion vacancies' 0.5 eV; those tests had no host whose gap r²SCAN closes."}, "notes": ["Charges from +2 to 0 were calculated, in a supercell of 48 atoms whose images lie 10.5 Å apart. There, at one mean-value k-point, away from Γ, VASP relaxed six defect structures with PBEsol, and then, with r²SCAN, the best at each charge that the defect held. A relaxation stops, often at its first step in the second functional, once it is predicted to gain under 4 meV more in the first or 8 meV in the second, and that gain is counted. One that runs out of steps may have up to 50 meV left. The size correction (after Kumagai and Oba) uses a static permittivity of 16.1 to 19.3 by axis, from our DFT code's perturbation theory with r²SCAN. That functional gives this crystal next to no gap, so the permittivity is a rough one, from a coarse k-mesh that avoids the points of high symmetry, and with the response to a field in HSE06.", "Only its likeliest places were calculated, so a lower one may have been missed. Only the nearest neighbours are listed, so longer bonds may be left out."], "caution": "Some of these results are doubtful; see the notes after them.", "structure": {"cell": {"a": 4.01, "c": 7.895}, "sites": [["Ca", "2a", 0, 0, 0], ["Cu", "2c", "1/3", "2/3", 0.25], ["P", "2d", "1/3", "2/3", 0.75]], "relaxed_in": "r²SCAN", "starting_structure": "a calculated one from the Materials Project"}, "values": {"host_band_gap_eV": 0.41, "further_charges_may_be_stable": true}, "ground_state": {"method": "r²SCAN", "program": "our DFT code", "energy_above_hull_meV_per_atom": 0, "magnetic_order": "none"}, "notes_on_the_results": {"notes": ["VASP then ran HSE06 on two of the defect's structures and on the perfect cell, with the atoms held. Those are the states that were stable in r²SCAN or might become so, and the hybrid hasn't tested any other charge. The valence-band top is the perfect cell's highest level, moved by r²SCAN's step from its k-point to the true top, and the gap of 0.4 eV is HSE06's by our DFT code.", "A carrier is widely spread in the hybrid. In so small a cell its exchange with itself and the size correction then make its level too deep, so that isn't settled.", "As the Fermi level rises through the gap, the defect's charge goes from +2 to +1, then 0. (+2/+1) isn't settled, and came out 0.05 eV above the valence-band top and 0.37 eV below the conduction-band bottom. (+1/0) isn't settled: at a charge of 0, a further electron may well be held like the one before it, but this method can't show by how much. It isn't known whether the defect can turn negative.", "Counting from the valence-band top, the study from r²SCAN's energies, in the same gap, has (+2/+1) shallow, about 0.14 eV from the conduction-band bottom by a hydrogen-like model; (+1/0) shallow, about 0.035 eV from the conduction-band bottom by a hydrogen-like model.", "At a charge of +2, it has 1 Cu at 2.59 Å, 4 P at 2.68 to 2.73 Å and 3 Ca at 2.84 to 2.87 Å, and one Cu atom has moved 1.4 Å away from it. At a charge of +1, with one unpaired electron, it has 1 Cu at 2.59 Å, 4 P at 2.68 to 2.75 Å and 3 Ca at 2.86 Å, and one Cu atom has moved 1.4 Å away from it.", "At a charge of +1 a carrier has a wide orbital, which in so small a cell gains up to 0.15 eV too much by exchange with itself, so it may be bound that much less.", "That near the valence-band top, and at so high a charge, (+2/+1) may not lie in the gap at all, given the error of the correction for the cell's size.", "In r²SCAN the crystal's bands meet or nearly do, so its step to the valence-band top is rough.", "The remaining notes are on the crystal's structure and ground state.", "The ground state's bands, in r²SCAN, touch or overlap only slightly, and that functional can close a real gap."]}, "run_times": {"this_property": ["Our DFT code, r²SCAN single point (6 atoms, 108 k-points): 5 s on 4 vCPUs (AMD EPYC).", "Our DFT code, HSE06 single point with band energies (6 atoms, 196 k-points, bands at 2 k-points): 32 s on 16 vCPUs (AMD EPYC).", "Our DFT code, r²SCAN single point with band energies (6 atoms, 196 k-points, bands at 4 k-points): 7 s on 4 vCPUs (AMD EPYC).", "Our DFT code, r²SCAN DFPT permittivity and Born charges with their ground state (6 atoms, 108 k-points): 2.4 min on 4 vCPUs (AMD EPYC).", "Our DFT code, HSE06 DFPT permittivity and Born charges with their ground state (6 atoms, 108 k-points): 12 min on 16 vCPUs (AMD EPYC).", "Our DFT code, r²SCAN DFPT Γ-point phonons with their ground state (6 atoms, 108 k-points): 7.9 min on 4 vCPUs (AMD EPYC).", "pydefect, finite-size charge corrections, 7 runs: 2 to 4 s each on 4 vCPUs, summing to 19 s.", "Its runs, timed or not, include those on the perfect crystal, and the semilocal search for the defect's structures."]}}